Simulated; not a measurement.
{"formula": "HfZr3Zn2", "space_group": "P4/mmm", "property": "electric field gradients and quadrupole couplings", "method": {"name": "r²SCAN", "program": "dft", "known_error": "In our tests on 74 crystals, 83 quadrupole couplings of various elements lay typically 10% from the measured ones, and within 25% four times in five, though small ones can be far off."}, "notes": ["The gradients are for atoms at rest. Vzz is the tensor's principal value of largest size. A coupling is the size of eQVzz/h, for the isotope's tabulated quadrupole moment Q (Stone, IAEA, INDC(NDS)-0833, 2021). A site's number counts its element's sites in the structure's order.", "Spin–orbit coupling is left out, which can move the gradients at and beside Hf. In our tests it moved some heavy elements' by next to nothing, and Bi's in Bi₂Se₃ by over half."], "caution": "Some of these results are doubtful; see the notes after them.", "values": {"sites": {"Hf": {"Vzz_1e21_V_per_m2": null}, "Zr1": {"Vzz_1e21_V_per_m2": 0.62, "asymmetry": 0.0, "isotope": "91Zr", "quadrupole_coupling_size_MHz": 2.66, "highest_NQR_line_MHz": 0.798}, "Zr2": {"Vzz_1e21_V_per_m2": 0.14, "asymmetry": 0.0, "isotope": "91Zr", "quadrupole_coupling_size_MHz": 0.589, "highest_NQR_line_MHz": 0.177}, "Zn": {"Vzz_1e21_V_per_m2": -1.46, "asymmetry": 0.0, "Vzz_axis": "along c", "isotope": "67Zn", "quadrupole_coupling_size_MHz": 4.32, "highest_NQR_line_MHz": 1.3}}}, "structure": {"cell": {"a": 3.213, "c": 11.616}, "sites": [["Hf", "1a", 0, 0, 0], ["Zr", "1d", 0.5, 0.5, 0.5], ["Zr", "2h", 0.5, 0.5, 0.1877], ["Zn", "2g", 0, 0, 0.3462]], "relaxed_in": "r²SCAN", "starting_structure": "a calculated one from the Alexandria database"}, "ground_state": {"method": "r²SCAN", "program": "dft", "energy_above_hull_meV_per_atom": 28, "magnetic_order": "none"}, "notes_on_the_results": {"notes": ["In 10²¹ V/m², Vzz comes out as +0.29 (asymmetry 0.00) at Hf. That isn't given as a value, since it changes much with the k-points.", "At Zr1 and Zr2, a coarser mesh of k-points may change the gradient by up to a quarter, or by 0.04 × 10²¹ V/m² where it is small."]}, "run_times": {"this_property": ["r²SCAN single point with electric field gradients (6 atoms, 3,240 k-points): 12 s on 16 vCPUs (AMD EPYC).", "r²SCAN single point with electric field gradients (6 atoms, 1,536 k-points): 21 s on 4 vCPUs (AMD EPYC).", "Together these used 4.6 vCPU-minutes."]}}